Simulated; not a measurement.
{"formula": "CuMg14AlO16", "space_group": "P4/mmm", "property": "Bader charges", "method": {"name": "r²SCAN, with Bader's analysis of the density", "program": "our DFT code", "known_error": "In our tests on over 100 crystals, our DFT code's and VASP's mean charges of an element differed by 0.01 e in the median, and by about 0.3 e at most, in perchlorates, where our DFT code's match a calculation with all the electrons."}, "notes": ["Sites are numbered by element in the order of the structure's list, and are given only where an element's atoms differ by 0.05 e or more.", "A Bader charge is not an oxidation state: in a salt it's usually smaller, and in an alloy it also counts how the atoms share the space.", "Our own script averages the atoms' charges, and gives any maximum of the density on a bond between two like atoms of a non-metal or metalloid to those atoms.", "The remaining notes are on the crystal's structure and ground state.", "r²SCAN binds monovalent Cu in oxides too weakly against divalent Cu and the metal, by about 0.1 eV for each Cu atom in our test against measurement. So it makes Cu₂O unstable against CuO and Cu, though the real one is stable.", "r²SCAN puts Cu's and Ag's filled d levels too high, so such a compound's gap is typically 0.8 to 1.5 eV too narrow, and can close."], "caution": "The crystal's structure or ground state is in some doubt; see the notes after the results.", "values": {"mean_charges_e": {"Cu": 0.63, "Mg": 1.74, "Al": 2.57, "O": -1.73}, "charges_of_unlike_sites_e": {"O1": -1.61, "O2": -1.75, "O3": -1.74, "O4": -1.74, "O5": -1.7, "O6": -1.75}, "mean_basin_volumes_Å3": {"Cu": 10.4, "Mg": 4.5, "Al": 3.4, "O": 13.8}}, "structure": {"cell": {"a": 8.441, "c": 4.178}, "sites": [["Cu", "1a", 0, 0, 0], ["Mg", "2f", 0, 0.5, 0], ["Mg", "4j", 0.2447, 0.2447, 0], ["Mg", "4m", 0.2453, 0, 0.5], ["Mg", "4o", 0.2479, 0.5, 0.5], ["Al", "1c", 0.5, 0.5, 0], ["O", "1b", 0, 0, 0.5], ["O", "1d", 0.5, 0.5, 0.5], ["O", "2e", 0, 0.5, 0.5], ["O", "4k", 0.2509, 0.2509, 0.5], ["O", "4l", 0.269, 0, 0], ["O", "4n", 0.2717, 0.5, 0]], "relaxed_in": "r²SCAN", "starting_structure": "a calculated one from the Alexandria database"}, "ground_state": {"method": "r²SCAN", "program": "our DFT code", "energy_above_hull_meV_per_atom": 71, "magnetic_order": "none"}, "notes_on_the_results": {"notes": ["The remaining notes are on the crystal's structure and ground state.", "Another structure of this formula, one from the Materials Project in space group Pmmm, lies 16 meV per atom below the crystal."]}, "run_times": {"this_property": ["Our DFT code, r²SCAN single point with Bader charges (32 atoms, 160 k-points): 13 s on 16 vCPUs (AMD EPYC)."]}}